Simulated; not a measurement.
{"title": "HCl breaking its H–Cl bond, on bare Ag(111)", "sort": "an etchant's dissociation", "process": "chemical etching, by neutral molecules or atoms in a vacuum, with no ions, light or solvent", "equation": "the surface + HCl(g) → Cl (on 3 Ag) + H (on 3 Ag)", "notation": "A star marks an atom that is bound to the rest of the solid, a dot a dangling bond, and (g) one molecule or atom in the gas.", "surface": "bare Ag(111).", "molecules": ["HCl, hydrogen chloride"], "series": [{"series": "A molecule breaks one of its bonds on a bare surface (the surface: bare Ag(111))", "what_changes": "the etchant", "here": "HCl"}, {"series": "A molecule breaks one of its bonds on a bare surface (the etchant: HCl)", "what_changes": "the surface and its site", "here": "bare Ag(111)"}], "method": {"slab": "The slab was cut from the bulk crystal, with 4 atomic layers. The lowest 2 are held at the bulk's places. For this record DFT relaxed all but the 32 held atoms of the slab's 64 (Ag₆₄), in a periodic cell of 11.53 by 11.53 Å at 120° (1.15 nm²) that is 22.5 Å high.", "dft": "Plane-wave PAW DFT, with a cutoff of 510 eV (around which the plane waves fade out), a 4×4 mesh of k-points shifted from Γ by 0.5 and 0.5 of a step, Gaussian smearing of 0.2 eV and a dipole correction. Each gas is one molecule in a box, at the same cutoff. Structures were converged on r²SCAN+rVV10's own forces, to 0.03 eV/Å unless a doubt says otherwise, by our optimiser, in which a learned potential only chooses the next point. Each energy is then a single point with a search for lower electronic states, magnetic ones included. The values in rev-vdW-DF2 and RPBE are such single points on r²SCAN+rVV10's structures, and not those methods' own minima or saddles. RPBE has no dispersion term, so can put a state that dispersion binds, as it does a large adsorbed molecule, far too high.", "search": "Paths were searched with the potential PET-MAD (PET-MAD-S 1.6, learned from r²SCAN without spin), with D3(BJ) added. From 1 choice of reacting atoms it relaxed 101 poses with the bonds half made, tried to climb from 7 of them to saddles, and drove the bonds from 10 other starts, and found 17 paths, repeats included. 2 of the lowest paths were then tried in DFT. The record gives one that runs downhill from the gas if there is one, and otherwise the lowest, preferring those without side reactions. Each saddle has a negative curvature in DFT, and was followed down on both sides. A lower path, or another reaction altogether, may exist. Any barrier between the gas and the path's start wasn't searched for in DFT. Beside those counts, a second search from 27 new starts, with another learned potential, offered DFT one further path. The path that is given came from it. The lowest product was sought from poses of the whole gas, and then by 371 relaxations in another learned potential, with the fragments set down at random sites or as in like cases' products. DFT relaxed 3 of the forms that those searches gave. The times that are listed leave out those searches' runs on the potentials.", "zero_point_terms": "They are harmonic, from the vibrations of 4 atoms at and around the reacting bonds, with all the others held.", "warnings": "The optimiser's points go through the program's interface for dynamics, which can warn of a trajectory's energy whenever the search jumps to an unrelated structure. A real change of electronic state at a given structure shows against its single point, and is then listed as a doubt."}, "known_errors": ["This sort of step hasn't been checked against measurements. Where 17 saddles from the same search were set against experiments, mostly for small molecules on silicon and metals, r²SCAN+rVV10's energy from the gas was off by 0.38 eV on average (70% of their mean size), and too low in 16. In a related check of 14 measured bonds of H, O, Cl and I atoms to metals, r²SCAN+rVV10 overbound by a mean 12% (28% in the four with a halogen), where RPBE erred by 5%.", "In a random 44 steps with a whole barrier, a harder search from another seed moved that by a mean 0.04 eV (3%), and lowered no highest saddle by over 0.05 eV, but in two it found only a barrier 0.3 or 0.5 eV (5 or 48%) higher. Of eight with a partial or stray path, it lowered one by 1.05 eV (75% of those barriers' mean). Of 11 with no barrier, it gave a saddle in one. ", "Energies are electronic ones, extrapolated to no smearing, with no zero-point, thermal or entropy terms and no spin–orbit coupling. They hold for this slab and coverage, and the slab's size wasn't varied for this case."], "reacting_bonds": {"mechanism_searched": "One H–Cl bond parts. The halves were drawn towards open atoms of the surface, but are free to end anywhere, or to part further.", "site_and_mechanism": "with Cl drawn to Ag and H to Ag", "bonds_to_break": ["Cl65–H66"], "pairs_that_the_search_drew_together": ["Ag49–Cl65", "Ag50–H66"]}, "outcome": "One saddle was found on the path. The lowest product found is another form of Cl (on 3 Ag) + H (on 3 Ag).", "values": [{"quantity": "barrier", "definition": "The energy of the saddle less that of the path's start.", "eV": {"r²SCAN+rVV10": 0.43, "rev-vdW-DF2": 0.51, "RPBE": 0.75}, "agreement": "The slab's 2 methods with dispersion span 0.08 eV, or 19% of r²SCAN+rVV10's value.", "zero_point_term_to_add_eV": {"r²SCAN+rVV10": -0.1}}, {"quantity": "saddle's energy from the gas", "definition": "The energy of the saddle less that of the reactants apart. It's negative where the saddle lies below the gas's level.", "eV": {"r²SCAN+rVV10": 0.2, "rev-vdW-DF2": 0.34, "RPBE": 0.84}, "agreement": "The slab's 2 methods with dispersion agree on the sign, and span 0.14 eV, or 70% of r²SCAN+rVV10's value. RPBE, without dispersion, has the same sign as r²SCAN+rVV10.", "zero_point_term_to_add_eV": {"r²SCAN+rVV10": -0.11}}, {"quantity": "reverse barrier", "definition": "The energy of the saddle less that of the path's end.", "eV": {"r²SCAN+rVV10": 1.12, "rev-vdW-DF2": 0.92, "RPBE": 0.84}, "agreement": "The slab's 2 methods with dispersion span 0.20 eV, or 18% of r²SCAN+rVV10's value.", "zero_point_term_to_add_eV": {"r²SCAN+rVV10": -0.1}}, {"quantity": "largest rise", "definition": "Each method's own largest rise from one state to a later one, between the reactants and the products, among the states that it calculated. In r²SCAN+rVV10 it's from the path's start to the saddle.", "eV": {"r²SCAN+rVV10": 0.43, "rev-vdW-DF2": 0.51, "RPBE": 0.84}, "agreement": "The slab's 2 methods with dispersion span 0.08 eV, or 19% of r²SCAN+rVV10's value.", "zero_point_term_to_add_eV": {"r²SCAN+rVV10": -0.1}}, {"quantity": "adsorption energy", "definition": "The energy of the path's start less that of the reactants apart. It's negative where the gas binds, before it reacts. Only places near the reacting sites were searched.", "eV": {"r²SCAN+rVV10": -0.24, "rev-vdW-DF2": -0.17, "RPBE": 0.09}, "agreement": "The slab's 2 methods with dispersion agree on the sign, and span 0.07 eV, or 29% of r²SCAN+rVV10's value. RPBE, without dispersion, has the opposite sign to r²SCAN+rVV10.", "zero_point_term_to_add_eV": {"r²SCAN+rVV10": 0.0}}, {"quantity": "reaction energy", "definition": "The energy of the path's end less that of the reactants apart. It's negative where the step releases energy. The product is the minimum in which this path ends, and may not be the lowest.", "eV": {"r²SCAN+rVV10": -0.93, "rev-vdW-DF2": -0.58, "RPBE": 0.0}, "agreement": "The slab's 2 methods with dispersion agree on the sign, and span 0.35 eV, or 38% of r²SCAN+rVV10's value.", "zero_point_term_to_add_eV": {"r²SCAN+rVV10": -0.01}}, {"quantity": "reaction energy to the lowest product found", "definition": "The energy of the same bond's splitting, to the lowest product of a separate search over sites and conformers, which a learned potential proposed and DFT relaxed. No path to that product was calculated. This case's series take this value. In it Cl65 is bonded to Ag53, Ag56 and Ag52; H66 is bonded to Ag49, Ag54 and Ag50.", "eV": {"r²SCAN+rVV10": -0.98, "rev-vdW-DF2": -0.63, "RPBE": -0.06}, "agreement": "The slab's 2 methods with dispersion agree on the sign, and span 0.35 eV, or 36% of r²SCAN+rVV10's value. RPBE, without dispersion, has the same sign as r²SCAN+rVV10."}], "rate_constants": {"about": "log₁₀ of rates in s⁻¹ over one saddle at one site, by harmonic transition-state theory. Each takes its method's energies, and r²SCAN+rVV10's quantum vibrations of the atoms that the zero-point terms cover, with those under 50 cm⁻¹ raised to that. The spread is that of the methods with dispersion. It isn't the whole error, since tunnelling, other paths, anharmonic motion and the other atoms' entropy are left out. None is given where a barrier is too low for the theory, or from a molecule that the method binds by under 3kT. They haven't been checked against measurements, and aren't rates of growth or etching.", "tables": [{"of": "From the gas over the saddle. It's for a free site and an ideal gas at 1 Torr, and holds while adsorbed molecules mostly desorb again. None is given where they would mostly fill the site.", "rates": [{"celsius": 25, "log10_per_second": {"r²SCAN+rVV10": 1.9, "rev-vdW-DF2": -0.5, "RPBE": -9.1}, "spread_in_decades": 2.4}, {"celsius": 250, "log10_per_second": {"r²SCAN+rVV10": 2.7, "rev-vdW-DF2": 1.4, "RPBE": -3.5}, "spread_in_decades": 1.3}, {"celsius": 600, "log10_per_second": {"r²SCAN+rVV10": 3.4, "rev-vdW-DF2": 2.6, "RPBE": -0.4}, "spread_in_decades": 0.8}]}, {"of": "From the path's start over the saddle. The molecule can desorb instead, so this doesn't rank gases by how readily they react.", "rates": [{"celsius": 25, "log10_per_second": {"r²SCAN+rVV10": 6.3, "rev-vdW-DF2": 5.1, "RPBE": null}, "spread_in_decades": 1.2}, {"celsius": 250, "log10_per_second": {"r²SCAN+rVV10": 8.7, "rev-vdW-DF2": 8.0, "RPBE": null}, "spread_in_decades": 0.7}, {"celsius": 600, "log10_per_second": {"r²SCAN+rVV10": 10.0, "rev-vdW-DF2": null, "RPBE": null}}]}, {"of": "Backwards from the path's end over the saddle.", "rates": [{"celsius": 25, "log10_per_second": {"r²SCAN+rVV10": -4.1, "rev-vdW-DF2": -0.6, "RPBE": 0.6}, "spread_in_decades": 3.5}, {"celsius": 250, "log10_per_second": {"r²SCAN+rVV10": 3.7, "rev-vdW-DF2": 5.7, "RPBE": 6.4}, "spread_in_decades": 2.0}, {"celsius": 600, "log10_per_second": {"r²SCAN+rVV10": 7.9, "rev-vdW-DF2": 9.1, "RPBE": 9.5}, "spread_in_decades": 1.2}]}]}, "states": {"about": "All of these are r²SCAN+rVV10's, unless a key names another method. An atom's number is its place in the cell, and a bonded neighbour is any atom within about 1.3 times the sum of the covalent radii, which at a saddle can be a mere contact. Energies count from the surface before the step, with any arriving gas far away. An imaginary wavenumber is from DFT's curvature along a direction that the optimiser's model gave, so its size is a lower limit. Stiff vibrations are the harmonic ones above 1300 cm⁻¹, of the atoms around the reacting bonds alone. Where a molecule has no bound empty level, its LUMO is a state of its box. A d band's centre is taken from 10 eV below the Fermi level to 5 eV above. The dipole is the whole cell's, and is positive where its positive end is on top.", "in_order": [{"state": "the surface before the step", "is": "a minimum", "bonded_neighbours_Å": {"Ag49": "9 Ag at 2.88 to 2.88", "Ag50": "9 Ag at 2.87 to 2.88"}, "bader_charges_e": {"Ag49": -0.02, "Ag50": -0.02}, "work_function_eV": 4.51, "d_band_centres_from_the_fermi_level_eV": {"Ag49": -4.42, "Ag50": -4.42}, "dipole_e_Å": 0.0}, {"state": "the arriving gas", "is": "a molecule of HCl", "lengths_Å": {"Cl65–H66": 1.28}, "stiff_vibrations_per_cm": [2972], "bonded_neighbours_Å": {"Cl65": "H66 1.28", "H66": "Cl65 1.28"}, "bader_charges_e": {"Cl65": -0.29, "H66": 0.29}, "homo_lumo_gap_eV": {"r²SCAN+rVV10": 7.77}}, {"state": "the path's start", "is": "a minimum", "energy_eV": -0.24, "lengths_Å": {"Cl65–H66": 1.3, "Ag49–Cl65": 3.6, "Ag50–H66": 2.58}, "stiff_vibrations_per_cm": [2573], "bonded_neighbours_Å": {"Ag49": "9 Ag at 2.87 to 2.89", "Ag50": "9 Ag at 2.87 to 2.89", "Cl65": "H66 1.30", "H66": "Cl65 1.30"}, "bader_charges_e": {"Ag49": 0.0, "Ag50": -0.05, "Cl65": -0.34, "H66": 0.27, "sum over the atoms from the gas": -0.07}, "work_function_eV": 4.75, "dipole_e_Å": -0.15}, {"state": "the saddle", "is": "a saddle", "energy_eV": 0.2, "lengths_Å": {"Cl65–H66": 1.7, "Ag49–Cl65": 2.89, "Ag50–H66": 2.08}, "imaginary_wavenumber_per_cm": 984, "bonded_neighbours_Å": {"Ag49": "9 Ag at 2.82 to 3.03", "Ag50": "9 Ag at 2.87 to 2.93", "Cl65": "H66 1.70", "H66": "Cl65 1.70"}, "bader_charges_e": {"Ag49": 0.09, "Ag50": -0.01, "Cl65": -0.47, "H66": 0.08, "sum over the atoms from the gas": -0.39}, "work_function_eV": 4.83, "dipole_e_Å": -0.2}, {"state": "the path's end", "is": "a minimum", "energy_eV": -0.93, "lengths_Å": {"Cl65–H66": 3.42, "Ag49–Cl65": 4.06, "Ag50–H66": 1.86}, "bonded_neighbours_Å": {"Ag49": "H66 1.91, 9 Ag at 2.85 to 2.94", "Ag50": "H66 1.86, 9 Ag at 2.83 to 2.94", "Cl65": "Ag58 2.57, Ag53 2.61, Ag54 2.76", "H66": "Ag50 1.86, Ag49 1.91, Ag54 1.97"}, "bader_charges_e": {"Ag49": 0.08, "Ag50": 0.07, "Cl65": -0.56, "H66": -0.23, "sum over the atoms from the gas": -0.79}, "work_function_eV": 4.87, "dipole_e_Å": -0.21, "other_bonds_since_the_reactants": "Ag49–H66, Ag53–Cl65, Ag54–Cl65, Ag54–H66 and Ag58–Cl65 formed"}]}, "structures": {"about": "Positions in Å of the reacting groups and the atoms that hold them, with the vacuum along +z. The minima and saddles are r²SCAN+rVV10's. The slab is periodic in its plane, so two bonded atoms may be printed a cell apart.", "the path's start": "Ag49 -0.01 6.66 13.04; Ag50 -1.46 9.16 13.03; Ag53 2.88 6.66 13.04; Ag54 1.43 9.16 13.04; Ag58 4.32 9.16 13.04; Cl65 0.35 8.13 16.30; H66 -0.17 8.41 15.14", "the saddle": "Ag49 -0.06 6.61 13.01; Ag50 -1.41 9.14 13.11; Ag53 2.88 6.66 13.07; Ag54 1.45 9.23 13.01; Ag58 4.34 9.17 13.02; Cl65 1.17 7.65 15.41; H66 0.08 8.28 14.27", "the path's end": "Ag49 -0.03 6.63 13.07; Ag50 -1.48 9.17 13.09; Ag53 2.88 6.58 13.05; Ag54 1.40 9.19 13.15; Ag58 4.38 9.21 13.05; Cl65 3.13 8.22 15.06; H66 -0.13 8.28 14.01"}, "run_times": ["search for the step's paths with the learned potential PET-MAD and D3(BJ) (66 atoms): 363 s on 16 vCPUs (AMD EPYC).", "starts for a second search with the learned potential PET-MAD and D3(BJ) (66 atoms): 101 s on 8 vCPUs (Intel Xeon).", "searches for saddles and their ends with a learned potential, and not DFT (66 atoms): 14 s on one shared H100.", "single points on a second search's paths with the learned potential PET-MAD and D3(BJ) (66 atoms): 43 s on 4 vCPUs (AMD EPYC).", "r²SCAN+rVV10 relaxation, with the learned potential PET-MAD choosing the steps, 5 runs (64 to 66 atoms): 158 to 271 s each on 16 vCPUs (AMD EPYC 9755, Intel Xeon, Intel Xeon 6975P-C).", "r²SCAN+rVV10 single point, with a search for lower electronic states, 8 runs (64 to 66 atoms): 660 to 1,230 s each on 16 vCPUs (AMD EPYC, AMD EPYC 9755, Intel Xeon).", "r²SCAN+rVV10 relaxation of a molecule in the DFT code, with the learned potential PET-MAD choosing the steps (2 atoms): 11 s on 8 vCPUs (AMD EPYC).", "r²SCAN+rVV10 single point of a molecule in the DFT code, with a search for lower electronic states (2 atoms): 14 s on 8 vCPUs (AMD EPYC).", "r²SCAN+rVV10 search for saddles and their ends in the DFT code, with the learned potential PET-MAD choosing the steps (66 atoms): 1,863 s on 16 vCPUs (AMD EPYC).", "rev-vdW-DF2 single point, with a search for lower electronic states, 2 runs (64 to 66 atoms): 404 to 706 s each on 16 vCPUs (AMD EPYC, Intel Xeon 6975P-C).", "RPBE single point, with a search for lower electronic states, 2 runs (64 to 66 atoms): 542 to 564 s each on 16 vCPUs (Intel Xeon Platinum 8488C).", "rev-vdW-DF2 single point of a molecule in the DFT code, with a search for lower electronic states (2 atoms): 8 s on 8 vCPUs (AMD EPYC).", "RPBE single point of a molecule in the DFT code, with a search for lower electronic states (2 atoms): 5 s on 8 vCPUs (AMD EPYC).", "rev-vdW-DF2 single points on 3 structures in the DFT code, with a search for lower electronic states (66 atoms): 887 s on 16 vCPUs (AMD EPYC).", "RPBE single points on 3 structures in the DFT code, with a search for lower electronic states (66 atoms): 911 s on 16 vCPUs (AMD EPYC).", "r²SCAN+rVV10 force constants by finite differences in the DFT code, 4 runs (64 to 66 atoms): 1,168 to 2,963 s each on 16 vCPUs (Intel Xeon, Intel Xeon 6975P-C).", "r²SCAN+rVV10 force constants by finite differences in the DFT code (2 atoms): 21 s on 8 vCPUs (AMD EPYC)."]}